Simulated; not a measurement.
{"molecule": "AlEt", "what": "The cross section and rate for the ionisation of ethylaluminium by electrons, with its polarisability, in the gas", "formula": "C2H5Al", "ligands": {"Et": "ethyl"}, "about": "Each species is calculated as one molecule in vacuum, in its lowest form found. Molecules are chosen to fill series, and some have never been made.", "series": ["The ions of MEt, in the gas", "The ions of AlX, in the gas", "The ions of AlHₙEt, in the gas", "The ions of AlMeₙEt, in the gas", "The ions of AlEtₙ, in the gas", "The ions of AlEtClₙ, in the gas"], "method": {"structure": "The lowest form found of the neutral, a singlet, from starts that the learned potential OrbMol-v2 proposed. It was relaxed in ωB97X-D3(BJ), in PySCF.", "cross_section": "The binary-encounter-Bethe (BEB) model of Kim and Rudd (Phys. Rev. A 50, 3954), a formula with no fitted constant, on the binding and kinetic energies of Hartree–Fock orbitals from PySCF 2.15.1. Those are in def2-TZVP. The level with the largest share (96%) of the orbital that ωB97X-D3(BJ)'s ion lacks is moved to ωB97M-V's vertical ionisation energy, as is any that lies above that, and the others keep Hartree–Fock's energies, which are often too deep. The rates depend strongly on those levels, so they're rougher than the peak. It's the total over all the ions that a collision gives, but leaves out excitation followed by autoionisation. Orbitals of like energies are listed together. Atoms beyond Ne have that basis uncontracted, and SBKJC core potentials, after Huo and Kim (Chem. Phys. Lett. 319, 576). Ionisation from those cores is left out.", "on_G₀W₀'s_levels": "The same sum, on ωB97X-D3(BJ)'s orbitals in that basis, with their binding energies from PySCF's G₀W₀ (density-fitted, by analytic continuation), and with no level moved. Each estimates a band of the photoelectron spectrum, without spin–orbit coupling, though beyond about 20 eV a real band often breaks up into satellites. Levels that DFT puts deeper than 40 eV only keep DFT's energies, and are marked so. A level's make-up is Löwdin's, in the free atoms' orbitals.", "dipole_and_polarisability": "ωB97M-V without its VV10 term, in PySCF, with all electrons in x2c-TZVPPall and diffuse functions. The polarisability is the electronic part alone, from the dipole in small static fields."}, "checks_against_measurements": ["On 13 measured peak cross sections of main-group molecules (etchants, CO2 and halides of Si, Ga, Ge and Sn), BEB on Hartree–Fock's levels is off by a mean of 1.54 Å² (20.6%), and it misses the limits that were set beforehand (20% in values, 50% in their differences, and 85% of those with the right sign). Its mean signed error is -9.8%, and its largest is 3.71 Å². Its differences between related molecules are 38% off, and 10 of the 11 that are clearly not zero have the right sign. On those 13, BEB on G₀W₀'s levels is off by 22.7%, and misses the limits too. On 7 more (alcohols, oxides of nitrogen and C2H2), which are too few to judge, the two are off by 12.5% and 20.6%, or 16.1% and 19.5% with a rough value for SiMe4.", "The rates, and the cross sections away from the peak, aren't checked.", "On 240 measured photoelectron bands up to 20 eV, of 50 small closed-shell molecules with no metal (matched in order), G₀W₀ is off by a mean of 0.24 eV (1.6%) and at most 1.0 eV, which passes the limit of 3% that was set beforehand. On 58 measured first bands of closed shells, many with heavy atoms, G₀W₀ is off by a mean of 0.15 eV (1.3%) and at most 0.5 eV, which passes the limit of 3% that was set beforehand. Radicals' aren't checked.", "On 16 measured polarisabilities (of hydrides, halides, three metallocenes and OsO4), ωB97M-V is off by a mean of 0.31 Å³ (3.6%), which passes the limit of 6% that was set beforehand, as do its trends. It had no case like this one, so this counts as unchecked."], "vertical_ionisation_energy_eV": {"ωB97M-V": 7.53, "PBE0-D3(BJ)": 7.43, "r²SCAN-D4": 7.35, "B2GP-PLYP-D3(BJ)": 7.48, "CCSD(T)": 7.66}, "Hartree–Fock_orbitals_[binding_eV,kinetic_eV,electrons]": [[7.5, 14.1, 2, "moved to the ionisation energy"], [11.9, 20.6, 2], [13.1, 27.2, 2], [13.6, 31.2, 2], [15.7, 23.5, 2], [16.1, 23.7, 2], [22.4, 32.7, 2], [27.3, 33.8, 2], [304.8, 435.9, 4]], "BEB_cross_section_Å²": {"8 eV": 0.192, "10 eV": 1.02, "12 eV": 1.72, "15 eV": 3.04, "20 eV": 5.28, "30 eV": 7.99, "50 eV": 9.69, "70 eV": 9.69, "100 eV": 9.0, "200 eV": 6.71, "500 eV": 3.76, "1000 eV": 2.23}, "its_peak": {"eV": 59, "Å²": 9.78}, "BEB_rate_coefficient_for_Maxwellian_electrons_m³_per_s": {"kT = 2 eV": {"value": 1e-15, "with_the_methods'_highest_and_lowest_ionisation_energies": [9.4e-16, 1.2e-15]}, "kT = 3 eV": {"value": 5.2e-15, "with_the_methods'_highest_and_lowest_ionisation_energies": [4.9e-15, 5.6e-15]}, "kT = 5 eV": {"value": 2.3e-14, "with_the_methods'_highest_and_lowest_ionisation_energies": [2.2e-14, 2.4e-14]}, "kT = 10 eV": {"value": 8.9e-14, "with_the_methods'_highest_and_lowest_ionisation_energies": [8.7e-14, 9.2e-14]}}, "on_G₀W₀'s_levels": {"G₀W₀_levels_[binding_eV,kinetic_eV,electrons,make-up]": [[7.7, 16.8, 2, "37% Al 3s, 29% Al 3p"], [11.5, 19.4, 2, "43% C 2p, 39% Al 3s"], [12.5, 27.8, 2, "51% C 2p, 47% H 1s"], [12.8, 31.6, 2, "78% C 2p"], [14.8, 23.4, 2, "66% C 2p, 25% H 1s"], [15.1, 24.0, 2, "64% C 2p, 31% H 1s"], [20.0, 33.5, 2, "39% C 2s, 36% H 1s"], [23.8, 34.6, 2, "59% C 2s, 29% H 1s"], [278.9, 435.5, 4, "99% C 1s", "DFT's"]], "BEB_cross_section_Å²": {"8 eV": 0.0979, "10 eV": 0.82, "12 eV": 1.5, "15 eV": 2.95, "20 eV": 5.41, "30 eV": 8.39, "50 eV": 10.2, "70 eV": 10.2, "100 eV": 9.49, "200 eV": 7.07, "500 eV": 3.96, "1000 eV": 2.35}, "its_peak": {"eV": 59, "Å²": 10.3}, "BEB_rate_coefficient_for_Maxwellian_electrons_m³_per_s": {"kT = 2 eV": 8.7e-16, "kT = 3 eV": 4.7e-15, "kT = 5 eV": 2.2e-14, "kT = 10 eV": 9.1e-14}, "agreement": "Its first level, at 7.72 eV, is 2% above ωB97M-V's vertical ionisation energy. Its peak is 5% above that on Hartree–Fock's levels, and its rate at kT = 3 eV is 8% below theirs."}, "in_ωB97M-V": {"dipole_moment_D": 0.57, "mean_polarisability_Å³": 10.8}, "atoms_in_ωB97X-D3(BJ)_Å": "Al 0.000 0.000 0.000; C -1.818 2.266 -0.080; C -0.423 1.891 0.458; H -1.874 2.154 -1.168; H -2.599 1.625 0.344; H -2.095 3.299 0.149; H -0.386 2.039 1.546; H 0.337 2.566 0.039", "run_times": ["ωB97X-D3(BJ) relaxations of a neutral species, with its vibrations, and its single points in four functionals and with spin–orbit coupling, and its ions at that structure, its Hartree–Fock orbitals and its dipole in small fields, in PySCF (8 atoms): 234 s on 4 vCPUs (AMD EPYC).", "ωB97X-D3(BJ) single points of a neutral and its cation, with the neutral's Hartree–Fock orbitals and G0W0 levels, in PySCF (8 atoms): 35 s on 4 vCPUs (Intel Xeon)."]}